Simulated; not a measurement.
{"material": "MgCl₂ on PtS₂, parallel", "series": ["One layer on PtS₂, parallel, on a common lattice: the upper layer changes", "MgCl₂ on one layer, parallel, on a common lattice: the lower layer changes"], "method": "Plane-wave PAW DFT in VASP, with static nuclei and a dipole correction, for a free-standing stack. It's relaxed in r²SCAN+rVV10 at 400 eV and 12×12 k-points, and again in each of rev-vdW-DF2, optB86b-vdW and LDA, on that method's own lattice. The layers are strained to one lattice, at which their tensions cancel, so there is no moiré. HSE06-D3(BJ) gives single points on the r²SCAN+rVV10 structures, at 350 eV and 9×9 k-points. Levels are generalised Kohn–Sham ones, on the mesh and the lines of symmetry, or for HSE06 on its mesh and at the main method's edges and valleys. Spin–orbit coupling is left out unless it's named, and starts with spin were tried in r²SCAN+rVV10. Each layer's type of structure is assumed, and it may never have been made in that form. The whole upper layer is shifted along the cell's long diagonal, and at each shift only its mean place in the plane is held. Each stacking keeps its symmetry, which in the hollows is threefold. Barriers and stresses are read from a Fourier series through those energies and slopes. Real bilayers switch by moving their walls, so the barrier gives no coercive field. The FFT grids are set by hand, so that compared runs share them, and VASP warns wherever one is under its accurate size.", "definitions": "In the eclipsed stacking the facing anions lie over each other, and the hollow ones are a third and two thirds of the cell's long diagonal from it. A stacking's letters are its planes' sites from the bottom, with capitals for the anions and a space between layers. Two layers are parallel if the sites run the same way from the first plane of each to its second. The binding energy is against the layers alone on the same lattice, per area of one interface, and a spacing is between the facing planes of atoms. The potential's step is the electrostatic potential in the vacuum above less that below, and so is positive where the dipole points up. An electron's vacuum level is that much higher below than above. The polarisation is the dipole per area, which is ε₀ times the step. The moved electrons are those that cross the middle of a gap as the layers are put together.", "known_errors": ["Against measurements, r²SCAN+rVV10's mean absolute error, as a share of their mean, is 16% for the steps of BN's and four dichalcogenides' parallel stacks of 2 to 6 layers (chiefly Wang et al., arXiv:2108.07659, and Cao et al., arXiv:2407.20303; 14 values, mostly too low; 18% in changes between like cases, with 13 of 16 the right way; mark met); 2.8% for a BN bilayer's steps up to 1.7 GPa (arXiv:2609.30491; 5 values, mostly too high; 13% in changes between like cases, with 10 of 10 the right way; mark met); 6% for the splittings at K between the layers of WSe₂ (2 values; 36% in changes between like cases, with 1 of 1 the right way; mark met); 7% for bilayers' shear modes (10 values, mostly too low; 29% in changes between like cases, with 4 of 4 the right way; mark met); 6% for their breathing modes (7 values, mostly too low; 48% in changes between like cases, with 5 of 5 the right way; mark met); 51% for a shear wall's width in WS₂ (Weston et al., arXiv:1911.12664, who don't define it; 1 value, too high; mark missed); 0.3% for hexagonal layers' lattice constants, against their bulk crystals' (11 values, mostly too high; 2.2% in changes between like cases, with 53 of 53 the right way; mark met); 1.6% for the distances between layers' middles, against their bulk crystals' (13 values, mostly too high; 3.4% in changes between like cases, with 67 of 67 the right way; mark met). The marks are our own, and were set beforehand.", "Barriers and binding energies weren't checked against measurements. In an early sample of these bilayers, the bridge's energy differs from the RPA's by 6% (40 cases, and 30% at worst) in r²SCAN+rVV10, and by 77% (40 cases, mostly above, and 124% at worst) in HSE06-D3(BJ). Neither the RPA nor HSE06-D3(BJ) has its own spacings, on which that energy depends steeply.", "The LDA has no long-range dispersion. Its binding energies in an early sample of bilayers differ from r²SCAN+rVV10's by 34% (144 cases, mostly below, and 50% at worst).", "In an early sample, Quantum ESPRESSO differs from VASP by 7% (47 cases, mostly below, and at worst −9.9 against +1.9 mV) in the step, and 11% (56 cases, mostly below, and 18% at worst) in the bridge's energy. Each such percentage is the sum of the differences' sizes over the sum of the values'. A later case can differ by more than the sample's worst.", "A Janus layer's own step differs between the codes through Quantum ESPRESSO's potentials, which were made for PBE. In one MoSSe layer its step is 11% under VASP's with PseudoDojo's and 5% over with SG15's, while harder potentials move VASP's by under 2%.", "Band edges and gaps weren't checked against measurements. These methods' gaps, HSE06's included, are usually under a free layer's quasiparticle gap."], "layers_from_the_bottom": [{"layer": "PtS₂", "structure": "octahedral (T)", "r²SCAN+rVV10": {"own_lattice_constant_A": 3.527, "strain_percent": 0.75, "size_of_its_own_step_V": 0.0}}, {"layer": "MgCl₂", "structure": "octahedral (T)", "r²SCAN+rVV10": {"own_lattice_constant_A": 3.613, "strain_percent": -1.63, "size_of_its_own_step_V": 0.0}}], "symmetry": "The two hollow stackings aren't related by symmetry, so they can differ in energy, and their dipoles needn't be opposite.", "lattice_constant_A": {"r²SCAN+rVV10": 3.554, "rev-vdW-DF2": 3.574, "optB86b-vdW": 3.57, "LDA": 3.532}, "binding_energy_in_the_lower_hollow_meV_per_A2": {"r²SCAN+rVV10": 13.75, "LDA": 7.92}, "stackings": {"first hollow": {"sites": "AbC AbC", "spacing_A": {"r²SCAN+rVV10": 3.106, "rev-vdW-DF2": 3.041, "optB86b-vdW": 3.045, "LDA": 2.917}, "potential's_step_mV": {"r²SCAN+rVV10": 193.8, "rev-vdW-DF2": 230.8, "optB86b-vdW": 223.7, "LDA": 268.7, "HSE06-D3(BJ)": 157.0}, "upward_force_left_on_the_upper_layer_eV_per_A_per_cell": {"HSE06-D3(BJ)": -0.063}, "electrons_moved_up_1e12_per_cm2": {"r²SCAN+rVV10": [-5.06]}, "shear_mode_of_rigid_layers_per_cm": {"r²SCAN+rVV10": 19.1, "rev-vdW-DF2": 19.9, "optB86b-vdW": 19.9, "LDA": 21.0}, "breathing_mode_of_rigid_layers_per_cm": {"r²SCAN+rVV10": 35.1, "rev-vdW-DF2": 35.5, "optB86b-vdW": 35.9, "LDA": 35.1}, "gap_eV": {"r²SCAN+rVV10": 1.99, "rev-vdW-DF2": 1.714, "rev-vdW-DF2 with spin–orbit coupling": 1.644, "optB86b-vdW": 1.731, "LDA": 1.718, "HSE06": 2.612}, "valence_and_conduction_edges_against_the_vacuum_above_eV": {"r²SCAN+rVV10": [-6.463, -4.473], "rev-vdW-DF2": [-6.316, -4.602], "rev-vdW-DF2 with spin–orbit coupling": [-6.235, -4.59], "optB86b-vdW": [-6.279, -4.548], "LDA": [-6.225, -4.507], "HSE06": [-6.852, -4.239]}, "their_places": {"r²SCAN+rVV10": ["0.25 of the way from Γ to K, with 98% and 2% on the layers from the bottom", "0.46 of the way from Γ to M, with 99% and 1% on the layers from the bottom"], "rev-vdW-DF2 with spin–orbit coupling": ["0.33 of the way from Γ to K, with 96% and 4% on the layers from the bottom", "0.46 of the way from Γ to M, with 99% and 1% on the layers from the bottom"], "HSE06": ["0.40 of the way from Γ to K, with 98% and 2% on the layers from the bottom", "0.46 of the way from Γ to M, with 99% and 1% on the layers from the bottom"]}}, "second hollow": {"sites": "AbC BcA", "energy_over_the_first_hollow_meV_per_cell": {"r²SCAN+rVV10": -1.14, "rev-vdW-DF2": 2.28, "optB86b-vdW": 2.34, "LDA": 0.42, "HSE06-D3(BJ)": 3.93}, "spacing_A": {"r²SCAN+rVV10": 3.139, "rev-vdW-DF2": 3.095, "optB86b-vdW": 3.095, "LDA": 2.98}, "potential's_step_mV": {"r²SCAN+rVV10": 127.2, "rev-vdW-DF2": 149.9, "optB86b-vdW": 145.7, "LDA": 158.8, "HSE06-D3(BJ)": 98.6}, "upward_force_left_on_the_upper_layer_eV_per_A_per_cell": {"HSE06-D3(BJ)": -0.061}, "electrons_moved_up_1e12_per_cm2": {"r²SCAN+rVV10": [-3.36]}, "shear_mode_of_rigid_layers_per_cm": {"r²SCAN+rVV10": 18.5, "rev-vdW-DF2": 17.9, "optB86b-vdW": 18.1, "LDA": 18.9}, "breathing_mode_of_rigid_layers_per_cm": {"r²SCAN+rVV10": 36.7, "rev-vdW-DF2": 37.0, "optB86b-vdW": 37.4, "LDA": 37.4}, "gap_eV": {"r²SCAN+rVV10": 1.994, "rev-vdW-DF2": 1.72, "rev-vdW-DF2 with spin–orbit coupling": 1.656, "optB86b-vdW": 1.736, "LDA": 1.728, "HSE06": 2.633}, "valence_and_conduction_edges_against_the_vacuum_above_eV": {"r²SCAN+rVV10": [-6.533, -4.539], "rev-vdW-DF2": [-6.404, -4.684], "rev-vdW-DF2 with spin–orbit coupling": [-6.326, -4.671], "optB86b-vdW": [-6.363, -4.627], "LDA": [-6.346, -4.618], "HSE06": [-6.931, -4.298]}, "their_places": {"r²SCAN+rVV10": ["0.25 of the way from Γ to K, with 98% and 2% on the layers from the bottom", "0.46 of the way from Γ to M, with 99% and 1% on the layers from the bottom"], "rev-vdW-DF2 with spin–orbit coupling": ["0.30 of the way from Γ to K, with 97% and 3% on the layers from the bottom", "0.46 of the way from Γ to M, with 99% and 1% on the layers from the bottom"], "HSE06": ["0.50 of the way from Γ to K, with 99% and 1% on the layers from the bottom", "0.46 of the way from Γ to M, with 99% and 1% on the layers from the bottom"]}}, "bridge": {"sites": "midway between the hollows", "energy_over_the_first_hollow_meV_per_cell": {"r²SCAN+rVV10": 11.45, "LDA": 12.33, "HSE06-D3(BJ)": 18.69}, "spacing_A": {"r²SCAN+rVV10": 3.229, "LDA": 3.084}, "potential's_step_mV": {"r²SCAN+rVV10": 138.5, "LDA": 178.7, "HSE06-D3(BJ)": 110.6}, "upward_force_left_on_the_upper_layer_eV_per_A_per_cell": {"HSE06-D3(BJ)": -0.06}}, "eclipsed": {"sites": "AbC CaB", "energy_over_the_first_hollow_meV_per_cell": {"r²SCAN+rVV10": 55.37, "rev-vdW-DF2": 56.62, "optB86b-vdW": 59.8, "LDA": 46.28, "HSE06-D3(BJ)": 83.28}, "spacing_A": {"r²SCAN+rVV10": 3.726, "rev-vdW-DF2": 3.651, "optB86b-vdW": 3.642, "LDA": 3.614}, "potential's_step_mV": {"r²SCAN+rVV10": 59.8, "rev-vdW-DF2": 87.1, "optB86b-vdW": 88.7, "LDA": 73.1, "HSE06-D3(BJ)": 50.7}, "upward_force_left_on_the_upper_layer_eV_per_A_per_cell": {"HSE06-D3(BJ)": -0.057}}}, "sliding_between_the_hollows": {"change_in_the_step_from_the_first_to_the_second_mV": {"r²SCAN+rVV10": -66.6, "rev-vdW-DF2": -80.9, "optB86b-vdW": -78.0, "LDA": -109.9, "HSE06-D3(BJ)": -58.4}, "half_the_change_in_polarisation_pC_per_m": {"r²SCAN+rVV10": 0.295, "rev-vdW-DF2": 0.358, "optB86b-vdW": 0.345, "LDA": 0.487, "HSE06-D3(BJ)": 0.259}, "methods_agree_on_that_change's_sign": "yes", "methods_agree_on_the_lower_hollow": "no", "barrier_from_the_lower_hollow_meV_per_cell": {"r²SCAN+rVV10": 12.61, "LDA": 12.35}, "barrier_from_the_lower_hollow_meV_per_A2": {"r²SCAN+rVV10": 1.153, "LDA": 1.144}, "barrier_from_the_higher_hollow_meV_per_cell": {"r²SCAN+rVV10": 11.47, "LDA": 11.94}, "largest_shear_stress_out_of_the_lower_hollow_MPa": {"r²SCAN+rVV10": 274.0, "rev-vdW-DF2": 294.0, "optB86b-vdW": 300.0, "LDA": 302.0}}, "r²SCAN+rVV10_along_the_long_diagonal": {"shift_from_the_eclipsed_stacking_A": [0.0, 1.026, 2.052, 2.565, 3.078, 3.591, 4.104, 5.13], "energy_meV_per_cell": [55.37, 35.5, 0.0, 6.89, 11.45, 5.78, -1.14, 34.88], "spacing_A": [3.726, 3.482, 3.106, 3.178, 3.229, 3.191, 3.139, 3.481], "potential's_step_mV": [59.8, 97.5, 193.8, 168.0, 138.5, 126.2, 127.2, 87.8]}, "r²SCAN+rVV10_structure_in_the_second_hollow": {"cell_A": [[3.0777, -1.7769, 0.0], [3.0777, 1.7769, 0.0], [0.0, 0.0, 23.0]], "fractional_positions": {"S": "0.0000 0.0000 0.3178; 0.6667 0.6667 0.4249", "Pt": "0.3333 0.3333 0.3714", "Cl": "0.3333 0.3333 0.5614; 0.0000 0.0000 0.6822", "Mg": "0.6667 0.6667 0.6218"}}, "run_times": ["r²SCAN+rVV10 relaxation in VASP, 15 runs (3 to 6 atoms): 38 to 382 s each on 8 vCPUs (AMD EPYC, Intel Xeon).", "r²SCAN+rVV10 relaxation in VASP, 6 runs (6 atoms): 273 to 527 s each on 16 vCPUs (AMD EPYC, Intel Xeon).", "r²SCAN+rVV10 single point and bands in VASP, 2 runs (6 atoms): 96 to 112 s each on 16 vCPUs (Intel Xeon).", "r²SCAN+rVV10 single points in VASP, 2 runs (6 atoms): 379 to 438 s each on 8 vCPUs (AMD EPYC).", "rev-vdW-DF2 relaxation in VASP, 18 runs (3 to 6 atoms): 26 to 376 s each on 8 vCPUs (AMD EPYC, Intel Xeon).", "rev-vdW-DF2 single point and bands in VASP, 2 runs (6 atoms): 101 to 137 s each on 8 vCPUs (AMD EPYC).", "rev-vdW-DF2 single point and bands with spin–orbit coupling in VASP, 2 runs (6 atoms): 230 to 235 s each on 16 vCPUs (AMD EPYC).", "rev-vdW-DF2 single points in VASP, 2 runs (6 atoms): 153 to 228 s each on 8 vCPUs (AMD EPYC).", "optB86b-vdW relaxation in VASP, 18 runs (3 to 6 atoms): 30 to 326 s each on 8 vCPUs (AMD EPYC, Intel Xeon).", "optB86b-vdW single point and bands in VASP, 2 runs (6 atoms): 86 to 240 s each on 8 vCPUs (AMD EPYC, Intel Xeon).", "optB86b-vdW single points in VASP, 2 runs (6 atoms): 182 to 245 s each on 8 vCPUs (AMD EPYC).", "LDA relaxation in VASP, 18 runs (3 to 6 atoms): 18 to 249 s each on 8 vCPUs (AMD EPYC, Intel Xeon).", "LDA single point and bands in VASP, 2 runs (6 atoms): 49 to 57 s each on 8 vCPUs (AMD EPYC, Intel Xeon).", "LDA single points in VASP, 2 runs (6 atoms): 164 to 188 s each on 8 vCPUs (AMD EPYC).", "HSE06-D3(BJ) single point in VASP, 4 runs (6 atoms): 575 to 790 s each on 32 vCPUs (AMD EPYC).", "r²SCAN+rVV10 single points with spin in VASP, 2 runs (6 atoms): 212 to 221 s each on 8 vCPUs (AMD EPYC).", "r²SCAN+rVV10 single points of the layers, together and alone, in VASP, 2 runs (6 atoms): 113 to 152 s each on 8 vCPUs (AMD EPYC)."]}